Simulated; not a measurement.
{"formula": "Cu2HgSiTeS3", "space_group": "Cm", "property": "self-trapping of a carrier as a small polaron", "of": {"carrier": "hole"}, "method": {"name": "r²SCAN supercell at one k-point, searched from several distortions in PBEsol, with the carrier's self-interaction avoided by taking its energy from an orbital of the distorted, neutral cell and its forces from a run with a twentieth of it", "program": "VASP 6.6.1, with our DFT code for the permittivities", "known_error": "In 34 cases in oxides and halides, of which only three were free holes, it agreed with measurement on whether a carrier traps itself."}, "notes": ["A starting distortion around a single atom was calculated for Cu, Te and S, and for no other element.", "Only a few of the crystal's bonds and sites were distorted, so a trap elsewhere isn't ruled out.", "The values leave out spin–orbit coupling.", "The remaining notes are on the crystal's structure and ground state.", "r²SCAN puts Cu's and Ag's filled d levels too high, so such a compound's gap is typically 0.6 to 1.1 eV too narrow, and can close."], "values": {"trapping_energy_eV": 0.0}, "structure": {"cell": {"a": 8.026, "b": 7.975, "c": 6.559, "beta": 125.86}, "sites": [["Cu", "4b", 0, 0.2242, 0], ["Hg", "2a", 0.4974, 0, 0.4831], ["Si", "2a", 0.9566, 0, 0.454], ["Te", "2a", 0.341, 0, 0.7563], ["S", "2a", 0.8876, 0, 0.7272], ["S", "4b", 0.348, 0.2834, 0.2122]], "relaxed_in": "r²SCAN", "starting_structure": "a calculated one from the Open Quantum Materials Database"}, "ground_state": {"method": "r²SCAN", "program": "our DFT code", "energy_above_hull_meV_per_atom": 91, "magnetic_order": "none"}, "notes_on_the_results": {"notes": ["The supercell has 48 atoms, and its images lie 10.3 Å apart. In that cell, at one mean-value k-point, away from Γ, VASP relaxed seven starting distortions with PBEsol, in which none bound the hole, and then the likeliest of them with r²SCAN. In r²SCAN, at that k-point, the undistorted cell's highest filled orbital is 62% on Cu, 19% on Te and 17% on S, counting only what lies within spheres about the atoms.", "No self-trapped hole was found. From the likeliest starting structure it spread too far to count as localised in both functionals, even when the forces that it exerts on the atoms were artificially increased. So the trapping energy is given as 0. A large polaron, wider than the cell, isn't ruled out."]}, "run_times": {"this_property": ["Our DFT code, r²SCAN single point (8 atoms, 60 k-points): 6 s on 4 vCPUs (AMD EPYC 9R45).", "Our DFT code, r²SCAN DFPT Γ-point phonons, permittivity and Born charges with their ground state (8 atoms, 245 k-points, further k-points of its own for the field's response): 90 s on 16 vCPUs (AMD EPYC)."]}}